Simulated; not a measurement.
{"formula": "Co2MnSi", "space_group": "Fm-3m", "property": "dilute substitutional solute", "of": {"solute": "Zr"}, "method": {"name": "r²SCAN supercell, relaxed in a fixed cell and corrected for its strain", "program": "dft", "known_error": "In pure non-magnetic metals, plain r²SCAN missed 22 measured heats of solution by 0.13 eV on average and up to 0.5, 32 changes of volume by 0.6 Å³ and up to 3.8, with transition metals' the worst, and 18 bindings with a vacancy by 0.07 eV and up to 0.2, and all three heats at saturation were 0.3 to 0.7 eV too high; no compound was checked; no magnet was checked in this functional."}, "notes": ["One atom of Zr took the place of one of Mn or Si or Co in a ferromagnetic supercell of 64 atoms that repeats every 9.7 Å, and the atoms were relaxed in the fixed cell. Each of three unlike sites was calculated.", "No site between the atoms was calculated. Each relaxation kept its starting symmetry, so a lower form with less would have been missed. Zero-point motion and the entropy of vibrations are left out.", "The remaining notes are on the crystal's structure and ground state.", "r²SCAN can give a metal moments that are too large, or that the real one lacks, and can choose the wrong order."], "values": {"replaces": "Mn", "heat_of_solution_from_its_element_eV": -0.58, "chemical_potential_of_the_replaced_atom_for_that_heat_from_its_element_eV": -1.0, "heat_of_solution_at_saturation_eV": 1.04, "change_of_volume_Å3_per_solute_atom": 9.9, "solute_moment_μB": -0.2}, "structure": {"cell": {"a": 5.584}, "sites": [["Co", "8c", 0.25, 0.25, 0.25], ["Mn", "4a", 0, 0, 0], ["Si", "4b", 0.5, 0.5, 0.5]], "relaxed_in": "r²SCAN", "starting_structure": "a calculated one from the Materials Project"}, "ground_state": {"method": "r²SCAN", "program": "dft", "energy_above_hull_meV_per_atom": 0, "magnetic_order": "ferromagnetic"}, "notes_on_the_results": {"notes": ["Its heat of solution on Mn is −0.58 eV, counted from ω-Zr (space group P6/mmm, lower in r²SCAN than its usual form), so dissolving it gives off heat. That is for the growth of the host that favours the solute most, with a chemical potential, counted from the element at 0 K, of −1.00 eV for Mn, in equilibrium with elemental Co and solid CoSi from the Materials Project. It would be 0.68 eV on Si and 2.11 eV on Co, in the growth that favours each. So those differences aren't site preferences. In a growth in which the host is poorest in Mn, the Zr prefers the site of Mn to that of Si by 1.80 eV. In a growth in which the host is poorest in Si, the Zr prefers the site of Mn to that of Si by 0.70 eV. In a growth in which the host is poorest in Co, the Zr prefers the site of Mn to that of Si by 1.80 eV. At saturation the heat on Mn is 1.04 eV, with chemical potentials, counted from the elements at 0 K, of −0.88 eV for Zr and −0.27 eV for Mn, in equilibrium with solid Mn₂Co from our own calculations, solid ZrCoSi from the Materials Project and solid Zr₆Co₁₆Si₇ from the Materials Project. That heat depends on how stable solid Mn₂Co really is, for which only a predicted structure was used. The higher that is, the less dissolves.", "Relaxing moves the nearest atoms: 8 Co by 0.06 Å outwards on average; 6 Si by 0.06 Å outwards on average. By the cell's stress and the host's bulk modulus, each atom of Zr would swell the crystal by 9.9 Å³, or 91% of a mean atom's volume. For the fixed cell's strain, 0.07 eV has been taken off its energy there. For so large a misfit, larger cells changed the heats by up to 0.2 eV in our tests. The Zr has a moment of 0.16 μB, against the host's. It changes the crystal's net moment by −3.00 μB."]}, "run_times": {"this_property": ["Choice of a supercell: 2 s on 16 vCPUs (Intel Xeon).", "r²SCAN single point, 3 runs (4 atoms, 3,456 k-points, spin-polarised): 6 to 8 s each on 4 vCPUs (AMD EPYC), summing to 21 s.", "r²SCAN single point, 9 runs (64 atoms, spin-polarised): from 21 s (3×3×3 k-mesh) to 2.6 min (6×6×6 k-mesh) on 16 vCPUs (AMD EPYC), summing to 9.2 min.", "r²SCAN relaxation in a fixed cell, 6 runs (64 atoms, 3×3×3 k-mesh, spin-polarised): from 28 s to 75 s (both of those: 4 steps) on 16 vCPUs (AMD EPYC), summing to 5.1 min.", "Together these used 3.9 vCPU-hours.", "Its runs, timed or not, include those on the perfect crystal, but not any shared ones behind its elements' energies and its competing phases."]}}